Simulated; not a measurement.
{"material": "amorphous Al₃₈Si₂₈Sr₂₀Hf₁₄ oxynitride with 22% N", "family": "amorphous high-κ oxides", "design": {"base": "Al", "second": "Hf", "second_percent": 14, "third": "Sr", "third_percent": 20, "fourth": "Si", "fourth_percent": 28, "nitrogen": 22}, "nominal_atomic_percent": {"Al": 15.51, "Hf": 5.71, "N": 13.02, "O": 46.17, "Si": 11.43, "Sr": 8.16}, "method": "One cell of this glass, which learned potentials quenched from the melt and DFT then relaxed. One cell's values scatter about the glass's. Springs kept the hot anions from pairing. So fast a quench leaves more disorder than a real glass has, and the composition may really crystallise or unmix. VASP then calculated the cells in r²SCAN+rVV10 at one k-point, without spin. A cell counts as relaxed if no force is over 0.15 eV/Å. A learned potential proposes how the ions follow a strain or a field, and directions in which it slides are pinned. That can leave one cell's modulus a fifth too high. The moduli are Voigt's averages, an upper bound. Neighbours are counted within 1.32 times the cation's usual distance to its three nearest anions, and their means are over the cations. The mean bond length averages each kind of bond's median. The formation energy is from the elements' crystals and molecules, whose runs had their own cutoff and k-meshes, with no correction. The electrons' responses are plain r²SCAN's. The spectrum is of independent electrons on a finer mesh, with the empty bands raised by HSE06's shift. Tauc's line is fitted where α is 30,000 to 200,000 per cm, and no gap is given where it ends well below the cells' lowest transitions. The index is at 633 nm, from ε∞ in a finite field, with that spectrum's dispersion.", "check_against_measurements": {"summary": "Against measurements on dense films and bulk glasses of oxides and oxynitrides, this method's mean error, and its root-mean-square error in a change, were: density 1% low and 5% (45 cases); Young's modulus 18% low and 21% (29 cases); index 1% high and 3% (34 cases); dielectric constant κ 3% low and 37% (76 cases); Tauc gap 13% low and 23% (31 cases, and 1 with no value). Over amorphous materials of all sorts, they were 1% high and 2% for 50 bond lengths, and 1% high and 13% for 53 coordination numbers. No formation energy or thermal conductivity was compared.", "properties": {"density": {"bar": "met", "least_change_taken_as_resolved": "12%"}, "Young's modulus": {"bar": "missed, with an error in a change of 21% (23% among films), against a bar of 11% and 64% for predicting no change", "least_change_taken_as_resolved": "26%"}, "refractive index": {"bar": "missed, with an error in a change of 4.1% among films, against a bar of 3.5% and 19% for predicting no change", "least_change_taken_as_resolved": "7%"}, "dielectric constant κ": {"bar": "missed, with an error in a change of 37% (45% among films), against a bar of 15% and 90% for predicting no change", "least_change_taken_as_resolved": "57%"}, "Tauc gap": {"bar": "missed, with an error in a change of 23%, against a bar of 9% and 39% for predicting no change", "least_change_taken_as_resolved": "26%"}, "mean bond length": {"bar": "missed, with an error in a change of 2.7% among films, against a bar of 2% and 22% for predicting no change", "least_change_taken_as_resolved": "4%"}, "mean coordination number": {"bar": "missed, with an error in a change of 13% (15% among films), against a bar of 10% and 69% for predicting no change", "least_change_taken_as_resolved": "17%"}}}, "atoms_in_the_cell": {"Al": 15, "Hf": 6, "N": 13, "O": 46, "Si": 11, "Sr": 9}, "density_g_per_cm3": 3.992, "youngs_modulus_gpa": 62.281, "mean_coordination": 4.683, "mean_bond_length_angstrom": 2.061, "formation_energy_ev_per_atom": -2.78, "bulk_modulus_gpa": 50.965, "shear_modulus_gpa": 24.022, "failures": [], "structure_from_the_learned_potential": {"cubic_cell_side_angstrom": 11.369, "positions_angstrom": {"Al": [[10.492, 3.086, 8.162], [10.423, 6.242, 5.033], [8.228, 1.667, 6.083], [5.006, 2.759, 9.702], [5.684, 9.494, 10.939], [5.864, 0.076, 8.414], [3.994, 0.601, 10.87], [10.245, 8.989, 6.65], [11.152, 9.35, 4.066], [7.298, 3.051, 3.366], [8.881, 5.593, 2.284], [10.115, 1.64, 10.907], [6.924, 1.227, 10.822], [10.724, 9.845, 1.548], [7.26, 5.785, 4.7]], "Hf": [[0.39, 6.619, 1.912], [6.468, 9.135, 3.082], [1.631, 8.752, 6.072], [4.266, 8.505, 7.854], [3.891, 3.977, 3.713], [4.716, 6.832, 5.111]], "N": [[10.282, 10.73, 3.01], [5.203, 1.86, 0.186], [11.305, 7.803, 5.448], [7.167, 0.935, 7.46], [6.883, 2.693, 9.697], [5.614, 4.869, 5.061], [8.778, 5.776, 5.797], [6.98, 2.404, 5.011], [6.462, 7.424, 4.237], [8.762, 3.049, 7.289], [2.33, 8.126, 8.031], [0.355, 9.796, 7.431], [6.66, 8.91, 1.047]], "O": [[9.426, 0.826, 5.176], [4.228, 10.361, 0.123], [10.54, 4.858, 7.732], [10.889, 3.005, 3.517], [5.069, 6.861, 7.129], [3.673, 3.845, 9.696], [9.458, 9.055, 0.666], [8.945, 8.956, 7.698], [0.808, 10.418, 0.729], [3.333, 5.853, 3.995], [8.583, 0.902, 11.151], [1.887, 10.285, 9.675], [8.257, 6.668, 1.117], [11.0, 6.322, 0.145], [3.589, 3.774, 1.602], [0.534, 2.512, 7.372], [4.778, 9.948, 3.357], [1.313, 10.145, 4.623], [7.761, 4.791, 3.315], [0.352, 5.01, 5.034], [5.081, 8.313, 9.713], [5.932, 3.359, 7.387], [5.833, 4.547, 0.351], [6.513, 10.915, 10.045], [10.283, 3.038, 9.895], [5.668, 3.08, 2.651], [11.12, 0.398, 10.171], [7.521, 10.682, 3.929], [0.338, 8.552, 2.519], [1.082, 4.832, 2.404], [2.046, 3.155, 4.194], [7.919, 8.013, 10.229], [10.904, 2.066, 1.053], [9.647, 4.267, 1.454], [2.273, 1.035, 11.094], [1.913, 7.265, 0.55], [10.144, 6.371, 3.224], [4.336, 2.609, 5.274], [8.006, 5.31, 8.421], [0.332, 8.189, 9.816], [1.612, 5.687, 9.834], [3.603, 8.464, 5.661], [5.13, 10.252, 7.374], [4.52, 1.054, 9.156], [8.555, 2.184, 2.532], [9.647, 9.662, 5.128]], "Si": [[0.901, 6.883, 10.615], [8.08, 8.144, 0.443], [5.747, 3.33, 5.753], [0.757, 4.049, 3.805], [9.119, 10.923, 4.182], [7.242, 2.552, 8.083], [9.981, 2.815, 2.147], [1.162, 11.255, 10.754], [8.97, 4.858, 7.221], [5.11, 3.317, 1.1], [1.182, 9.133, 8.746]], "Sr": [[1.623, 4.714, 7.51], [5.372, 0.207, 5.178], [8.24, 4.733, 10.683], [1.611, 3.472, 11.31], [0.57, 1.136, 5.408], [4.123, 6.002, 10.651], [7.31, 7.455, 8.011], [2.793, 9.554, 1.993], [9.161, 10.135, 9.664]]}}, "structure_relaxed_by_dft": {"cubic_cell_side_angstrom": 11.324, "positions_angstrom": {"Al": [[10.492, 3.108, 8.157], [10.391, 6.22, 5.012], [8.214, 1.651, 6.087], [5.009, 2.782, 9.631], [5.623, 9.472, 10.897], [5.852, 0.078, 8.386], [3.971, 0.623, 10.814], [10.191, 8.96, 6.593], [11.104, 9.332, 4.031], [7.265, 2.993, 3.372], [8.831, 5.532, 2.304], [10.074, 1.634, 10.864], [6.902, 1.226, 10.813], [10.681, 9.823, 1.519], [7.231, 5.739, 4.709]], "Hf": [[0.352, 6.599, 1.881], [6.47, 9.09, 3.054], [1.621, 8.741, 6.028], [4.237, 8.471, 7.796], [3.884, 3.948, 3.696], [4.699, 6.804, 5.075]], "N": [[10.253, 10.716, 2.98], [5.185, 1.852, 0.191], [11.258, 7.795, 5.399], [7.201, 0.921, 7.482], [6.891, 2.701, 9.702], [5.577, 4.841, 5.076], [8.754, 5.754, 5.779], [6.945, 2.375, 5.027], [6.464, 7.386, 4.221], [8.766, 3.042, 7.279], [2.295, 8.089, 7.989], [0.334, 9.797, 7.37], [6.62, 8.865, 1.015]], "O": [[9.416, 0.838, 5.165], [4.176, 10.335, 0.125], [10.53, 4.873, 7.711], [10.84, 2.972, 3.529], [5.021, 6.803, 7.104], [3.663, 3.858, 9.654], [9.41, 9.005, 0.672], [8.901, 8.899, 7.653], [0.806, 10.382, 0.692], [3.341, 5.841, 3.923], [8.558, 0.868, 11.121], [1.889, 10.268, 9.597], [8.203, 6.63, 1.17], [10.906, 6.288, 0.108], [3.559, 3.745, 1.599], [0.584, 2.521, 7.386], [4.766, 9.865, 3.338], [1.323, 10.131, 4.579], [7.726, 4.723, 3.341], [0.367, 4.994, 5.02], [5.057, 8.292, 9.656], [5.912, 3.315, 7.403], [5.804, 4.549, 0.364], [6.477, 10.864, 10.016], [10.261, 3.058, 9.886], [5.644, 3.055, 2.652], [11.069, 0.41, 10.084], [7.485, 10.663, 3.895], [0.331, 8.524, 2.499], [1.046, 4.812, 2.379], [2.046, 3.138, 4.169], [7.935, 7.879, 10.188], [10.875, 2.023, 1.06], [9.596, 4.214, 1.462], [2.255, 1.071, 11.023], [1.87, 7.24, 0.52], [10.094, 6.342, 3.211], [4.307, 2.58, 5.28], [7.963, 5.28, 8.381], [0.281, 8.191, 9.756], [1.579, 5.676, 9.759], [3.601, 8.442, 5.644], [5.109, 10.225, 7.335], [4.517, 1.073, 9.108], [8.518, 2.115, 2.543], [9.589, 9.632, 5.081]], "Si": [[0.851, 6.867, 10.537], [8.041, 8.08, 0.445], [5.716, 3.3, 5.767], [0.752, 4.027, 3.788], [9.088, 10.914, 4.142], [7.262, 2.543, 8.099], [9.941, 2.761, 2.154], [1.159, 11.233, 10.679], [8.958, 4.849, 7.198], [5.087, 3.302, 1.098], [1.158, 9.119, 8.685]], "Sr": [[1.71, 4.691, 7.486], [5.346, 0.187, 5.143], [8.25, 4.786, 10.639], [1.573, 3.486, 11.268], [0.576, 1.119, 5.462], [4.103, 6.009, 10.62], [7.254, 7.415, 7.984], [2.762, 9.512, 1.993], [9.128, 10.068, 9.619]]}}, "run_times": ["melt and quench on the learned potential PET-MAD-S 1.6 (with VASP's single points, to correct its pressure), 6 runs (98 to 103 atoms): 4,845 to 5,221 s each on 4 vCPUs (AMD EPYC).", "r²SCAN+rVV10 relaxation in VASP, 6 runs (98 to 103 atoms): 314 to 1,509 s each on 16 vCPUs (AMD EPYC, Intel Xeon).", "r²SCAN response to a field in VASP, 4 runs (98 to 103 atoms): 838 to 1,613 s each on 16 vCPUs (AMD EPYC, Intel Xeon).", "r²SCAN+rVV10 force constants in VASP, 4 runs (98 to 103 atoms): 427 to 774 s each on 16 vCPUs (AMD EPYC).", "r²SCAN+rVV10 elastic constants in VASP, 6 runs (98 to 103 atoms): 950 to 1,367 s each on 16 vCPUs (AMD EPYC, Intel Xeon).", "HSE06 levels in VASP, 4 runs (98 to 103 atoms): 111 to 222 s each on 16 vCPUs (AMD EPYC, Intel Xeon).", "r²SCAN optical spectrum in VASP, 4 runs (98 to 103 atoms): 619 to 813 s each on 16 vCPUs (AMD EPYC)."]}